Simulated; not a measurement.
{"fragment": "NHNH", "formula": "H2N2", "face": "Ru(10-15)", "about": "Part of a network of reactions for the thermal atomic layer deposition of Ru on itself. The slab was cut from the crystal at rev-vdW-DF2's lattice (a = 2.711, c = 4.276 Å), and is 7.2 Å thick, with its lowest 50% of atoms held. It has narrow (0001) terraces, between steps of both close-packed sorts. In rev-vdW-DF2's tests of this slab with Cl, CO and an adatom, a finer k-mesh than the energies' moved an energy of adsorption by up to 0.01 eV (0.6%), a wider cell (where the site was the same) by 0.01 eV (0.6%), and more held layers by 0.13 eV (7.0%), where the percentages are of those energies' mean size.", "method": "Plane-wave PAW DFT. rev-vdW-DF2 made the structures and vibrations, from starts that learned potentials proposed, and r²SCAN+rVV10, optB88-vdW and RPBE are single points on those structures. optB88-vdW is close kin to rev-vdW-DF2, so their agreement shows little, and RPBE has no dispersion, so it binds large fragments too weakly. A star marks what is adsorbed. Each fragment is alone in its cell on a clean face, where a film that grows is crowded and rough. Energies are electronic, with no zero-point energy unless they say so. The slab is Ru80, with its lowest 40 atoms held, in a cell of 1.35 nm² by 22.5 Å, with a dipole correction. Its k-mesh is 2×2 shifted for structures and 3×3 for energies, which are extrapolated from a Gaussian smearing of 0.2 eV. Each energy had a search for lower electronic states. rev-vdW-DF2's also tested for a magnet, and the other methods have spin only where it found one. Free molecules and solids were relaxed in rev-vdW-DF2 too, in cells and meshes of their own, and each method has one cutoff for them and the slab. Atoms count as bonded within 1.22 times the sum of their covalent radii plus 0.1 Å, and hollows of different stacking aren't told apart. Wavenumbers are with the slab held still, so by the reduced mass the stretch of a bond to one of its atoms is too low, by up to about half where that atom is much the lighter.", "search": "The learned potential PET-MAD relaxed 40 starts, which were made by docking it at random sites. It then tried 16 changes to the lowest. Another learned potential relaxed 96 more starts. DFT relaxed 6 of the proposed structures. Its state came from none of those searches' starts, but from a second search or a saddle's descent.", "known_errors": ["Against 9 binding energies of H, O and small molecules on Ru, Rh and Ir, derived from measurements, the mean absolute error was 0.33 eV (29% of the mean size) in rev-vdW-DF2, 0.49 (43%) in r²SCAN+rVV10, 0.33 (29%) in optB88-vdW and 0.29 (25%) in RPBE. In rev-vdW-DF2, all of them were too strong. RPBE's error is mostly that of NH₃ and two alkanes, which it binds too weakly or not at all. In rev-vdW-DF2, 7 differences between them of over 0.2 eV (0.61 on average) were 25% off, and 100% had the right sign. So rev-vdW-DF2 missed our pass mark (0.2 eV and 25%, with differences under 50% off and 85% right in sign). Trends between faces are barely tested. No measured case had a halogen, a precursor or a large ligand, or was on Mo or a compound.", "A random 75 early fragments were searched again, about three times as hard and from another seed. In rev-vdW-DF2 that found a state over 0.1 eV lower (3% of a mean formation energy) in 6 of them, by at most 0.8 eV. The larger ones among them had had about 50 to 65 starts on PET-MAD, where later ones have 112."], "adsorption_energy_eV": {"reaction": "NHNH(g) → NHNH*", "rev-vdW-DF2": -3.19, "r²SCAN+rVV10": -3.49, "optB88-vdW": -3.07, "RPBE": -2.08, "range": "1.41 eV, 48% of their mean size (0.42 eV without RPBE)", "signs": "agree"}, "formation_energy_eV": {"reaction": "2 NH3(g) → NHNH* + 2 H2(g)", "rev-vdW-DF2": 0.05, "r²SCAN+rVV10": 0.09, "optB88-vdW": 0.1, "RPBE": 1.17, "range": "1.12 eV, 318% of their mean size (0.05 eV without RPBE)", "signs": "agree"}, "desorption": {"about": "Whole, by detailed balance with an ideal gas, assuming that every collision sticks with no barrier, on 15 sites a nm². It may react sooner. The adsorbate's atoms vibrate harmonically on a rigid slab, with imaginary modes and those under 50 cm⁻¹ raised to that, which understates the entropy of what is loosely bound.", "°C": [200, 300, 400], "rev-vdW-DF2_zero_point_change_on_adsorbing_eV": 0.09, "free_energy_of_adsorption_at_10_Pa_eV": {"rev-vdW-DF2": [-1.83, -1.56, -1.29], "r²SCAN+rVV10": [-2.14, -1.86, -1.6], "optB88-vdW": [-1.71, -1.44, -1.17], "RPBE": [-0.73, -0.46, -0.19]}, "log10_rate_constant_per_s": {"rev-vdW-DF2": [-15.4, -9.6, -5.6], "r²SCAN+rVV10": [-18.6, -12.3, -7.9], "optB88-vdW": [-14.1, -8.5, -4.7], "RPBE": [-3.6, 0.1, 2.7], "range": [15.0, 12.4, 10.6], "range_without_RPBE": [4.5, 3.8, 3.2]}}, "in_rev-vdW-DF2": {"bonded": "N to 2 Ru (×2)", "bonds_to_the_slab_Å": {"N1–Ru(s)": [2.07, 2.12], "N3–Ru(s)": [2.07, 2.12]}, "own_bonds_Å": {"N1–H2": 1.03, "N1–N3": 1.43, "N3–H4": 1.03}, "bader_charge_e": -0.6, "bader_charges_e": {"N1": -0.68, "H2": 0.38, "N3": -0.68, "H4": 0.38}, "work_function_eV": {"clean": 4.87, "with_it": 4.54}, "d_band_centre_of_the_bonded_atoms_when_clean_eV": -1.42, "largest_move_of_a_slab_atom_Å": 0.09, "wavenumbers_cm-1": "269 335 443 444 521 665 670 894 1181 1325 3313 3328", "poses_and_their_eV_above_it_on_the_structures_mesh": [["N to 2 Ru (×2)", 0.0], ["N to 2 Ru (×2)", 0.35], ["N to 2 Ru (×2)", 0.39], ["N to 1 Ru (×2)", 0.41], ["N to 2 Ru (×2)", 0.55], ["N to 1 Ru; N to 2 Ru", 0.74]], "structure_Å": "N1 0.00 0.00 0.56; H2 -0.44 -0.44 1.38; N3 -0.15 1.42 0.56; H4 -0.68 1.75 1.38; Ru(s) -0.42 -0.69 -1.40; Ru(s) 1.90 -0.43 -0.16; Ru(s) -0.71 2.01 -1.40; Ru(s) 1.61 2.24 -0.16"}, "run_times": ["a search for a fragment's poses with the learned potential PET-MAD (84 atoms): 244 s on 16 vCPUs (Intel Xeon).", "relaxations with a learned potential, and not DFT (84 atoms): 18 s on one shared H100.", "rev-vdW-DF2 relaxation of a slab, 7 runs (80 to 84 atoms): 45 to 229 s each on 16 vCPUs (AMD EPYC, Intel Xeon).", "rev-vdW-DF2 single point on a slab, with a search for lower electronic states, 3 runs (80 to 84 atoms): 29 to 803 s each on 16 vCPUs (AMD EPYC, Intel Xeon).", "r²SCAN+rVV10 single point on a slab, with a search for lower electronic states, 2 runs (80 to 84 atoms): 156 to 286 s each on 16 vCPUs (AMD EPYC).", "optB88-vdW single point on a slab, with a search for lower electronic states, 2 runs (80 to 84 atoms): 54 to 76 s each on 16 vCPUs (AMD EPYC).", "RPBE single point on a slab, with a search for lower electronic states, 2 runs (80 to 84 atoms): 37 to 54 s each on 16 vCPUs (AMD EPYC, Intel Xeon).", "rev-vdW-DF2 force constants of an adsorbate by finite differences in the DFT code (84 atoms): 618 s on 16 vCPUs (AMD EPYC)."]}